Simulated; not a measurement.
{"formula": "Hf4Ni15Al", "space_group": "P4/mmm", "property": "Bader charges", "method": {"name": "r²SCAN, with Bader's analysis of the density", "program": "our DFT code", "known_error": "In our tests on over 100 crystals, our DFT code's and VASP's mean charges of an element differed by 0.01 e in the median, and by about 0.3 e at most, in perchlorates, where our DFT code's match a calculation with all the electrons."}, "notes": ["Sites are numbered by element in the order of the structure's list, and are given only where an element's atoms differ by 0.05 e or more.", "A Bader charge is not an oxidation state: in a salt it's usually smaller, and in an alloy it also counts how the atoms share the space.", "Our own script averages the atoms' charges, and gives any maximum of the density on a bond between two like atoms of a non-metal or metalloid to those atoms.", "Electrons between the atoms, as in an electride, count as an atom's unless the density has a maximum there.", "The values leave out spin–orbit coupling."], "caution": "The crystal's structure or ground state is in some doubt; see the notes after the results.", "values": {"mean_charges_e": {"Hf": 1.6, "Ni": -0.56, "Al": 1.96}, "charges_of_unlike_sites_e": {"Ni1": -0.49, "Ni2": -0.52, "Ni3": -0.53, "Ni4": -0.54, "Ni5": -0.65, "Ni6": -0.52}, "mean_basin_volumes_Å3": {"Hf": 11.9, "Ni": 12.8, "Al": 5.4}}, "structure": {"cell": {"a": 3.674, "c": 18.158}, "sites": [["Hf", "2g", 0, 0, 0.192], ["Hf", "2g", 0, 0, 0.3973], ["Ni", "1c", 0.5, 0.5, 0], ["Ni", "2e", 0, 0.5, 0.5], ["Ni", "2h", 0.5, 0.5, 0.1946], ["Ni", "2h", 0.5, 0.5, 0.3986], ["Ni", "4i", 0, 0.5, 0.0917], ["Ni", "4i", 0, 0.5, 0.2962], ["Al", "1a", 0, 0, 0]], "relaxed_in": "r²SCAN", "starting_structure": "a calculated one from the Alexandria database"}, "ground_state": {"method": "r²SCAN", "program": "our DFT code", "energy_above_hull_meV_per_atom": 14, "magnetic_order": "ferromagnetic", "kind_of_order_is_decided_in_this_method": false}, "notes_on_the_results": {"notes": ["The remaining notes are on the crystal's structure and ground state.", "The magnetic order is undecided, since the lowest states are too close to rank with confidence. DFT often gives a metal weak moments that the real one lacks, so this one's may not be real."]}, "run_times": {"this_property": ["Our DFT code, r²SCAN single point with Bader charges (20 atoms, 900 k-points, spin-polarised): 7.4 min on 16 vCPUs (Intel Xeon)."]}}